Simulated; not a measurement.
{"formula": "Ba2InF8", "space_group": "C2/m", "property": "band gap and magnetic moments under pressure", "method": {"name": "r²SCAN, from cells of slightly less and more volume with the shape and atoms relaxed, at 0 K", "program": "dft", "known_error": "In our tests of r²SCAN on nine mostly stiff crystals without moments, the gap's dE/d ln V was on average 1.0 eV from the measured one and its dE/dP 7 meV per GPa, though a soft crystal's error per GPa can be many times that, and those tests say nothing of a magnet's slopes."}, "notes": ["The remaining notes are on the crystal's structure and ground state.", "Where the moments lie on non-metals, the gap in r²SCAN can be far narrower than a hybrid functional's.", "r²SCAN can choose the wrong magnetic order, or give one to a crystal that really has none."], "caution": "Some of these results are doubtful; see the notes after them.", "structure": {"cell": {"a": 14.996, "b": 4.425, "c": 5.378, "beta": 110.53}, "sites": [["Ba", "4i", 0.3234, 0, 0.3125], ["In", "2a", 0, 0, 0], ["F", "4i", 0.0862, 0, 0.3895], ["F", "4i", 0.1253, 0, 0.9263], ["F", "4i", 0.2803, 0, 0.7496], ["F", "4i", 0.4959, 0, 0.1762]], "relaxed_in": "r²SCAN", "starting_structure": "a calculated one from the Alexandria database"}, "values": {"gap_slope_with_pressure_meV_per_GPa": -50.4, "gap_slope_with_log_volume_eV": 2.44, "least_direct_gap_slope_with_log_volume_eV": 2.71, "log_moment_slope_with_log_volume": 0.03, "hydrostatic_bulk_modulus_GPa": 48.4}, "ground_state": {"method": "r²SCAN", "program": "dft", "energy_above_hull_meV_per_atom": 98, "band_gap_eV": 0.26, "magnetic_order": "ferromagnetic", "kind_of_order_is_decided_in_this_method": false}, "notes_on_the_results": {"notes": ["With 1% less and more volume (steps of 0.01 in ln V), and the shape and atoms relaxed, in the same magnetic order, the pressure changes by +0.51 and −0.46 GPa, which is a bulk modulus of 48.4 GPa. Each 1% of volume changes a by 0.75%, b by 0.11% and c by 0.04%, and the angles too.", "The r²SCAN gap changes by −25 meV when squeezed and by +23 meV when stretched, so dE/d ln V is 2.44 eV and dE/dP is −50.4 meV per GPa.", "The least direct gap changes by −27 meV when squeezed and by +27 meV when stretched, so its dE/d ln V is 2.71 eV and its dE/dP is −56.0 meV per GPa.", "The integral of the spin density's size, which is 0.10 μB per atom, changes by −0.04% when squeezed and by +0.03% when stretched, so d ln m/d ln V is 0.03. The net moment doesn't change.", "Its elastic constants didn't settle whether the structure is mechanically stable, and these results are for it with its symmetry kept.", "The remaining notes are on the crystal's structure and ground state.", "The magnetic order is undecided, since the lowest states are too close to rank with confidence.", "The gap depends on the order: in r²SCAN and on the same k-points, another state, with opposed spins and no net moment, has a gap that is 0.13 eV wider."]}, "run_times": {"this_property": ["r²SCAN relaxation in a fixed cell, 9 runs (11 atoms, 243 k-points, spin-polarised): from 10 s (1 step) to 52 s (4 steps) on 16 vCPUs, summing to 3.8 min.", "r²SCAN single point with band energies, 3 runs (11 atoms, 243 k-points, bands at 219 k-points, spin-polarised): 17 to 22 s each on 16 vCPUs (Intel Xeon), summing to 59 s.", "Together these used 76 vCPU-minutes."]}}